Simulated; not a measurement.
{"material": "LiAg2In", "structure_type": "space group Fm-3m", "space_group": "Fm-3m (225)", "method": "Plane-wave PAW DFT, on a perfect, fully ordered crystal. r²SCAN, PBEsol and RPBE each relaxed it at 0 K within its space group, and searched its primitive cell for a lower electronic or magnetic state. Each keeps its own lattice. The main method is r²SCAN, whose lattice and moments any further method takes, with no such search. Spin–orbit coupling is left out unless it's named. Each film or square line is a flawless single crystal at 295 K, with the bulk's bands, and with walls that are assumed to scatter every electron diffusely. Grain boundaries, liners, surface states and confinement are left out, so the narrowest widths only show that model's limit. It's solved in the relaxation-time approximation, in which each state takes the transport time of the nearest patch of the Fermi surface in the bulk's full Boltzmann solution for scattering by phonons. A mean is over 192 evenly spread orientations, as for long grains in series.", "lab_check": "This model passed its lab check on elemental metals' films. With diffuse faces the main method differed from 16 measured rises in resistivity of thin single-crystal films, of 6 elemental metals and nearly all from one laboratory, by 39% on average (12 too low), where our limit for passing is 50%, and gave about half of the one magnet's. It differed from 12 less certain values by a factor of 1.5 on average. An earlier study of this model missed a stricter limit on more films. Lines are unchecked. No compound has a firm check.", "conventional_cell_by_method": {"r²SCAN": {"a_A": 6.5725}, "PBEsol": {"a_A": 6.5059}, "RPBE": {"a_A": 6.7443}}, "primitive_cell_in_r²SCAN": {"vectors_A": [[0.0, 3.2862, 3.2862], [3.2862, 0.0, 3.2862], [3.2862, 3.2862, 0.0]], "fractional_sites": [["Li", 0.0, 0.0, 0.0], ["Ag", 0.25, 0.25, 0.25], ["Ag", 0.75, 0.75, 0.75], ["In", 0.5, 0.5, 0.5]]}, "largest_difference_from_a_fuller_solution_on_the_Cartesian_axes_at_5_to_20_nm_percent": {"r²SCAN": 0.5, "PBEsol": 0.6, "RPBE": 0.5, "r²SCAN with spin–orbit coupling": 0.4}, "widths_nm": [2, 3, 4, 5, 7, 10, 15, 20, 30, 50], "mean_resistivity_uohm_cm": {"r²SCAN": {"bulk": 7.35, "film": [27.0, 21.2, 18.1, 16.1, 13.7, 11.9, 10.3, 9.56, 8.78, 8.17], "line": [52.7, 37.8, 30.3, 25.7, 20.5, 16.5, 13.3, 11.7, 10.2, 8.98]}, "PBEsol": {"bulk": 6.86, "film": [26.0, 20.3, 17.3, 15.4, 13.1, 11.3, 9.81, 9.04, 8.27, 7.67], "line": [51.2, 36.6, 29.3, 24.8, 19.7, 15.8, 12.7, 11.2, 9.66, 8.47]}, "RPBE": {"bulk": 8.94, "film": [30.2, 23.9, 20.5, 18.3, 15.8, 13.7, 12.1, 11.3, 10.4, 9.8], "line": [57.2, 41.3, 33.3, 28.4, 22.8, 18.6, 15.2, 13.6, 11.9, 10.7]}, "r²SCAN with spin–orbit coupling": {"bulk": 7.51, "film": [27.3, 21.5, 18.3, 16.3, 13.9, 12.1, 10.5, 9.74, 8.95, 8.33], "line": [53.1, 38.1, 30.5, 26.0, 20.7, 16.6, 13.5, 11.9, 10.4, 9.15]}}, "least_and_most_of_the_orientations_tried_in_r²SCAN_uohm_cm": {"film": {"5 nm": [13.7, 17.8], "10 nm": [10.7, 12.8], "20 nm": [9.0, 10.0]}, "line": {"5 nm": [21.0, 27.6], "10 nm": [14.4, 17.2], "20 nm": [10.9, 12.2]}}, "by_top_face_in_r²SCAN_uohm_cm": {"(001), with the current along [110]": {"film": {"5 nm": 17.8, "10 nm": 12.8, "20 nm": 10.0}, "line": {"5 nm": 27.3, "10 nm": 17.1, "20 nm": 11.9}}, "(001), with the current at right angles to [110]": {"film": {"5 nm": 17.8, "10 nm": 12.8, "20 nm": 10.0}, "line": {"5 nm": 27.3, "10 nm": 17.1, "20 nm": 11.9}}, "(110), with the current along [1-10]": {"film": {"5 nm": 13.7, "10 nm": 10.7, "20 nm": 9.0}, "line": {"5 nm": 27.3, "10 nm": 17.1, "20 nm": 11.9}}, "(110), with the current at right angles to [1-10]": {"film": {"5 nm": 14.7, "10 nm": 11.4, "20 nm": 9.49}, "line": {"5 nm": 26.7, "10 nm": 17.0, "20 nm": 12.1}}, "(111), with the current along [10-1]": {"film": {"5 nm": 17.0, "10 nm": 12.2, "20 nm": 9.62}, "line": {"5 nm": 27.6, "10 nm": 17.2, "20 nm": 12.0}}, "(111), with the current at right angles to [10-1]": {"film": {"5 nm": 17.0, "10 nm": 12.2, "20 nm": 9.62}, "line": {"5 nm": 24.8, "10 nm": 16.0, "20 nm": 11.6}}}, "mean_resistivity_of_a_10_nm_line": {"range_across_methods_as_percent_of_their_mean": 16.0, "over_copper's_in_the_same_functional": {"r²SCAN": 2.03, "PBEsol": 1.97, "RPBE": 2.14, "r²SCAN with spin–orbit coupling": 2.05}}, "mean_resistivity_of_a_5_nm_line": {"range_across_methods_as_percent_of_their_mean": 14.0, "over_copper's_in_the_same_functional": {"r²SCAN": 1.77, "PBEsol": 1.73, "RPBE": 1.84, "r²SCAN with spin–orbit coupling": 1.79}}, "run_times": ["r²SCAN relaxation of the crystal, with a search for lower electronic states, in the DFT code (4 atoms): 31 s on 32 vCPUs (Intel Xeon).", "PBEsol relaxation of the crystal, with a search for lower electronic states, in the DFT code (4 atoms): 25 s on 32 vCPUs (AMD EPYC 9755).", "RPBE relaxation of the crystal, with a search for lower electronic states, in the DFT code (4 atoms): 51 s on 32 vCPUs (Intel Xeon).", "r²SCAN phonons and phonon-limited resistivity, in the DFT code (4 atoms): 39 s on one H100.", "PBEsol phonons and phonon-limited resistivity, in the DFT code (4 atoms): 32 s on one H100.", "RPBE phonons and phonon-limited resistivity, in the DFT code (4 atoms): 44 s on one H100.", "r²SCAN with spin–orbit coupling phonons and phonon-limited resistivity, in the DFT code (4 atoms): 80 s on one H100."]}